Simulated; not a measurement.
{"material": "amorphous In₃SbTe₂", "nominal_atomic_percent": {"In": 50.0, "Sb": 16.67, "Te": 33.33}, "how_its_cells_were_made": "A learned potential (a NEP) cooled 6 melts of about 102 atoms (starting temperature 1200 K) at 0.7 to 2.1 K/ps, under 0.3 GPa, and another, PET-MAD, annealed them. VASP, in r²SCAN+rVV10 without spin, then relaxed each glass's atoms and volume at 0 K. The melts were cooled under a load, which was chosen to bring six trial glasses near their measured densities. So fast a quench leaves more disorder than a real glass has, and the composition may really crystallise or unmix.", "cell": "Number 1 of 6. One cell's values scatter about the glass's.", "atoms_in_the_cell": {"In": 51, "Sb": 17, "Te": 34}, "structure": {"method": "A learned potential's quench, last relaxed in r²SCAN+rVV10 by our DFT code.", "cubic_cell_side_angstrom": 14.908, "positions_angstrom": {"In": [[13.0, 9.44, 3.66], [13.59, 3.49, 13.14], [2.07, 9.94, 4.58], [9.56, 0.12, 8.13], [3.2, 3.79, 13.02], [14.27, 12.21, 6.74], [10.02, 5.49, 13.93], [3.97, 3.78, 9.42], [0.2, 0.19, 3.58], [1.53, 2.6, 0.61], [5.54, 13.35, 6.52], [5.41, 1.8, 2.77], [8.65, 11.35, 11.89], [14.36, 3.4, 6.0], [4.8, 3.51, 0.51], [8.42, 12.61, 9.36], [5.73, 9.61, 9.3], [13.28, 10.72, 10.77], [3.59, 1.66, 5.14], [12.39, 13.11, 14.5], [13.01, 5.03, 8.45], [4.59, 7.11, 8.87], [3.86, 11.73, 3.23], [9.46, 11.71, 6.54], [1.56, 13.88, 9.29], [5.27, 0.48, 10.27], [8.14, 2.36, 5.0], [11.21, 7.7, 10.36], [8.52, 3.26, 10.37], [10.34, 6.96, 3.45], [0.42, 8.65, 10.9], [6.1, 7.08, 1.69], [0.04, 8.1, 7.91], [12.68, 4.04, 2.39], [9.56, 1.5, 1.13], [11.59, 13.09, 2.83], [1.02, 2.48, 11.88], [1.01, 12.62, 12.69], [12.46, 7.03, 14.24], [4.34, 10.9, 13.31], [1.42, 7.81, 0.88], [9.1, 11.13, 2.25], [8.61, 8.37, 14.26], [12.03, 8.32, 7.68], [7.04, 1.45, 13.8], [5.92, 4.12, 5.01], [10.42, 0.21, 13.49], [6.64, 8.96, 5.61], [9.16, 5.93, 7.83], [5.83, 6.25, 11.64], [3.42, 5.47, 4.84]], "Sb": [[14.37, 5.15, 0.45], [10.93, 2.52, 5.48], [0.37, 2.66, 9.09], [2.19, 6.08, 10.06], [11.09, 14.47, 5.61], [12.38, 1.15, 2.46], [5.55, 13.58, 13.82], [2.89, 1.57, 8.04], [13.75, 0.11, 6.58], [0.23, 11.39, 0.21], [13.11, 0.82, 9.31], [2.91, 10.37, 0.79], [10.74, 9.16, 5.31], [10.69, 2.85, 8.36], [14.64, 8.89, 13.76], [5.8, 3.2, 11.57], [4.58, 14.08, 1.65]], "Te": [[6.21, 4.85, 7.83], [14.3, 11.97, 3.83], [8.24, 12.71, 14.47], [13.39, 13.46, 11.58], [2.54, 10.81, 11.06], [6.49, 9.4, 12.13], [3.5, 6.0, 1.92], [8.24, 9.02, 7.92], [6.79, 0.92, 7.2], [13.73, 0.98, 14.89], [1.37, 5.64, 6.87], [6.59, 11.6, 4.51], [2.95, 13.7, 5.4], [1.54, 10.56, 7.38], [13.41, 6.1, 11.31], [8.86, 6.26, 10.88], [9.86, 4.39, 1.81], [7.49, 6.65, 4.15], [8.46, 0.27, 11.28], [6.48, 9.75, 1.17], [4.02, 8.09, 6.04], [2.58, 0.02, 12.1], [1.35, 2.99, 3.7], [5.43, 12.47, 9.21], [11.21, 8.86, 1.39], [0.37, 7.79, 3.62], [3.07, 6.64, 12.79], [11.02, 9.77, 12.4], [10.81, 3.08, 12.5], [7.88, 0.23, 3.13], [12.04, 11.29, 8.23], [12.45, 5.52, 4.81], [6.97, 5.41, 14.45], [1.89, 14.5, 1.11]]}}, "density": {"method": "The volume that VASP's r²SCAN+rVV10 gave after the learned potential's quench.", "known_error": "It was about 4% under the measured density in 32 chalcogenide glasses and films.", "g_per_cm3": 6.15}, "thermal_conductivity": {"method": "Calculated by the harmonic theory of Allen and Feldman, in r²SCAN+rVV10 without spin, by our plane-wave PAW DFT code. That relaxed the cell's atoms again at its volume, to 0.003 eV/Å, and found its force constants by perturbation theory, at 300 eV and Γ. They were interpolated to 4×4×4 wavevectors. The long-ranged forces of the Born charges are left out in this cell, where the filled and empty levels at that k-point, which may be a defect's, lie within 0.5 eV, and the levels there are smeared by 0.05 eV. A mode's diffusivity sums its couplings to the others by the heat flux, and we gave that sum's delta function a Gaussian's standard deviation of 0.27 meV, which is four spacings of the lower half of the modes. The modes have Bose–Einstein statistics, and the structure is frozen at every temperature. Anharmonicity, the long free paths of sound waves, any electrons' heat and a film's interfaces are left out.", "known_error": "It usually reads low, and it failed its check on changes. For about 35 chalcogenide glasses and films at room temperature, it gave a median of about 0.75 of the measured value, and 0.6 to 1.15 for eight in ten. Most bulk selenides read about 0.7, as did Ge₂Sb₂Te₅, the best-measured film, while one laboratory's films and two Te-rich glasses mostly read high. It followed the changes among bulk Ge–Ga–Se glasses, but among like tellurides it did worse than assuming none. Other temperatures are unchecked, and many such glasses soften or crystallise below 600 K.", "at_300_k_w_per_m_k": 0.178, "along_x_y_and_z_at_300_k_w_per_m_k": [0.171, 0.185, 0.18], "by_temperature_w_per_m_k": {"100 K": 0.167, "150 K": 0.174, "200 K": 0.177, "250 K": 0.178, "300 K": 0.178, "400 K": 0.179, "500 K": 0.179, "600 K": 0.18}}, "notes_on_the_results": {"remarks": ["1 of the 6 melts showed Bragg peaks at first, and ended amorphous only when cooled again, faster."]}, "run_times": ["r²SCAN+rVV10 relaxation, perturbation theory and Allen–Feldman sums in our DFT code (102 atoms): 2,354 s on 16 vCPUs (AMD EPYC)."]}